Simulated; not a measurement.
{"series": "Guests in place of W at the coincidence interface of tetragonal WSi2(110) with Si-terminated 3C-SiC(111)", "what_changes": "the guest", "about": "These values are gathered from the members' own records, and the series may have further members that aren't given here. A pair of members is compared in the methods that have both. The methods disagree on it if two put it in opposite orders, each by more than any stated margin, and it's otherwise too close to tell if one is within that margin. Signs are counted likewise. A percentage is null where the mean size is within the margin. Agreement between methods doesn't show that they're right.", "quantities": [{"quantity": "segregation energy, in eV: the guest's lowest form at the interface less its lowest in the bulk, so negative where it's bound", "methods_and_checks": [{"for": ["Al in place of W", "Si in place of W", "P in place of W", "S in place of W", "Cl in place of W", "Ti in place of W", "Cu in place of W", "Ru in place of W"], "about": "r²SCAN relaxations, from a learned potential's search, with the other methods as single points on those structures, scaled to their own lattices. They're at 0 K, with one guest in a small periodic cell. A guest is kept to its named sort of site, in the bulk too, though it may prefer another. In our tests on 6 cases at interfaces, twice the area moved the lowest segregation energy by 0.04 eV on average (8% of the mean size, and at most 0.11 eV), and the change in the work of separation by 0.07 eV on average (8% of the mean size, and at most 0.18 eV). Harder searches on other potentials found a form over 0.05 eV lower, in the bulk or at the interface, in none of 20 random cases, and on the faces in 4 of 20. None of those tests had a compound wire or SiO2. The perfect crystal's energy, from which a segregation energy counts, is corrected to a cell of 432 sites, by a method's own change there, or else by that of r²SCAN (or RPBE, for RPBE+D4). In MoSi2 and WSi2 a defect's energy can converge slowly with the cell's size. So a weak binding's sign may differ at a lower coverage. Too few measurements could be compared to pass or fail our segregation energies at interfaces. Against the only one, a loosely measured enthalpy at Al's interface with Al₂O₃, r²SCAN bound the guest too weakly, by 57% of the measured size."}, {"for": ["Mn in place of W", "Co in place of W"], "about": "r²SCAN relaxations, from a learned potential's search, with the other methods as single points on those structures, scaled to their own lattices. They're at 0 K, with one guest in a small periodic cell. A guest is kept to its named sort of site, in the bulk too, though it may prefer another. In our tests on 6 cases at interfaces, twice the area moved the lowest segregation energy by 0.04 eV on average (8% of the mean size, and at most 0.11 eV), and the change in the work of separation by 0.07 eV on average (8% of the mean size, and at most 0.18 eV). Harder searches on other potentials found a form over 0.05 eV lower, in the bulk or at the interface, in none of 20 random cases, and on the faces in 4 of 20. None of those tests had a compound wire or SiO2. The perfect crystal's energy, from which a segregation energy counts, is corrected to a cell of 432 sites, by a method's own change there, or else by that of r²SCAN (or RPBE, for RPBE+D4). In MoSi2 and WSi2 a defect's energy can converge slowly with the cell's size. So a weak binding's sign may differ at a lower coverage. Too few measurements could be compared to pass or fail our segregation energies at interfaces. Against the only one, a loosely measured enthalpy at Al's interface with Al₂O₃, r²SCAN bound the guest too weakly, by 57% of the measured size."}], "members": [{"member": "Al in place of W", "r²SCAN": -2.01, "PBEsol": -1.84, "RPBE": -1.73}, {"member": "Si in place of W", "r²SCAN": -3.04, "PBEsol": -2.63, "RPBE": -2.57}, {"member": "P in place of W", "r²SCAN": -3.31, "PBEsol": -2.73, "RPBE": -2.75}, {"member": "S in place of W", "r²SCAN": -4.01, "PBEsol": -3.35, "RPBE": -3.41}, {"member": "Cl in place of W", "r²SCAN": -4.0, "PBEsol": -3.35, "RPBE": -3.43}, {"member": "Ti in place of W", "r²SCAN": -0.38, "PBEsol": -0.27, "RPBE": -0.22}, {"member": "Mn in place of W", "r²SCAN": -1.08, "PBEsol": -1.22, "RPBE": -1.02}, {"member": "Co in place of W", "r²SCAN": -1.9, "PBEsol": -1.9, "RPBE": -1.68}, {"member": "Cu in place of W", "r²SCAN": -1.99, "PBEsol": -1.74, "RPBE": -1.62}, {"member": "Ru in place of W", "r²SCAN": -2.21, "PBEsol": -2.01, "RPBE": -1.89}], "agreement": {"margin": 0.05, "PBEsol against r²SCAN": {"on_each_member's_sign": {"agree": 10, "disagree": 0}, "on_each_pair's_order": {"agree": 41, "disagree": 2, "too_close_to_tell": 2}, "mean_difference": 0.289, "mean_absolute_difference_as_percent_of_the_mean_size": 13.2, "mean_absolute_difference_in_changes_between_members_as_percent_of_their_mean_size": 23.4}, "RPBE against r²SCAN": {"on_each_member's_sign": {"agree": 10, "disagree": 0}, "on_each_pair's_order": {"agree": 41, "disagree": 1, "too_close_to_tell": 3}, "mean_difference": 0.361, "mean_absolute_difference_as_percent_of_the_mean_size": 15.1, "mean_absolute_difference_in_changes_between_members_as_percent_of_their_mean_size": 15.8}}}, {"quantity": "change in the ideal work of separation, in eV for each guest, when the interface is parted into two free faces, with the guest on the face of the wire", "methods_and_checks": [{"for": ["Al in place of W", "Si in place of W", "P in place of W", "S in place of W", "Cl in place of W", "Ti in place of W", "Cu in place of W", "Ru in place of W"], "about": "r²SCAN relaxations, from a learned potential's search, with the other methods as single points on those structures, scaled to their own lattices. They're at 0 K, with one guest in a small periodic cell. A guest is kept to its named sort of site, in the bulk too, though it may prefer another. In our tests on 6 cases at interfaces, twice the area moved the lowest segregation energy by 0.04 eV on average (8% of the mean size, and at most 0.11 eV), and the change in the work of separation by 0.07 eV on average (8% of the mean size, and at most 0.18 eV). Harder searches on other potentials found a form over 0.05 eV lower, in the bulk or at the interface, in none of 20 random cases, and on the faces in 4 of 20. None of those tests had a compound wire or SiO2. This sort missed its lab check, of the sign of a guest's effect on adhesion. With the guest in the lowest form that counted on either face, r²SCAN (in some cases r²SCAN+rVV10) had the right sign in 12 of 13 cases where it lowers a measured adhesion, and in 6 of 11 where it raises one (3 of 11 before we found values on oxides' faces unsound, and stopped counting them). With the guest kept on the wire's face those were 9 of 13 and 9 of 11. Most of the measurements are loose, and a bare face can be far more reactive than a real one."}, {"for": ["Mn in place of W", "Co in place of W"], "about": "r²SCAN relaxations, from a learned potential's search, with the other methods as single points on those structures, scaled to their own lattices. They're at 0 K, with one guest in a small periodic cell. A guest is kept to its named sort of site, in the bulk too, though it may prefer another. In our tests on 6 cases at interfaces, twice the area moved the lowest segregation energy by 0.04 eV on average (8% of the mean size, and at most 0.11 eV), and the change in the work of separation by 0.07 eV on average (8% of the mean size, and at most 0.18 eV). Harder searches on other potentials found a form over 0.05 eV lower, in the bulk or at the interface, in none of 20 random cases, and on the faces in 4 of 20. None of those tests had a compound wire or SiO2. This sort missed its lab check, of the sign of a guest's effect on adhesion. With the guest in the lowest form that counted on either face, r²SCAN (in some cases r²SCAN+rVV10) had the right sign in 12 of 13 cases where it lowers a measured adhesion, and in 6 of 11 where it raises one (3 of 11 before we found values on oxides' faces unsound, and stopped counting them). With the guest kept on the wire's face those were 9 of 13 and 9 of 11. Most of the measurements are loose, and a bare face can be far more reactive than a real one."}], "members": [{"member": "Al in place of W", "note": "In r²SCAN, PBEsol and RPBE, on the faces, the cell without the guest is magnetic, and the guest can change its moments. ", "r²SCAN": -1.38, "PBEsol": -1.45, "RPBE": -1.34}, {"member": "Si in place of W", "note": "In r²SCAN, PBEsol and RPBE, on the faces, the cell without the guest is magnetic, and the guest can change its moments.", "r²SCAN": -1.62, "PBEsol": -1.75, "RPBE": -1.59}, {"member": "P in place of W", "note": "In r²SCAN, PBEsol and RPBE, on the faces, the cell without the guest is magnetic, and the guest can change its moments. ", "r²SCAN": -2.65, "PBEsol": -2.53, "RPBE": -2.6}, {"member": "S in place of W", "note": "In r²SCAN, PBEsol and RPBE, on the faces, the cell without the guest is magnetic, and the guest can change its moments. ", "r²SCAN": -2.61, "PBEsol": -2.67, "RPBE": -2.66}, {"member": "Cl in place of W", "note": "In r²SCAN, PBEsol and RPBE, on the faces, the cell without the guest is magnetic, and the guest can change its moments. ", "r²SCAN": -2.92, "PBEsol": -2.89, "RPBE": -3.05}, {"member": "Ti in place of W", "note": "In r²SCAN, PBEsol and RPBE, on the faces, the cell without the guest is magnetic, and the guest can change its moments. ", "r²SCAN": -0.26, "PBEsol": -0.24, "RPBE": -0.29}, {"member": "Mn in place of W", "r²SCAN": -0.42, "PBEsol": 0.13, "RPBE": -0.1}, {"member": "Co in place of W", "r²SCAN": -0.75, "PBEsol": -0.81, "RPBE": -0.8}, {"member": "Cu in place of W", "note": "In r²SCAN, PBEsol and RPBE, on the faces, the cell without the guest is magnetic, and the guest can change its moments.", "r²SCAN": -1.2, "PBEsol": -1.27, "RPBE": -1.15}, {"member": "Ru in place of W", "note": "In r²SCAN, PBEsol and RPBE, on the faces, the cell without the guest is magnetic, and the guest can change its moments. ", "r²SCAN": -0.02, "PBEsol": -0.11, "RPBE": -0.15}], "agreement": {"margin": 0.05, "PBEsol against r²SCAN": {"on_each_member's_sign": {"agree": 8, "disagree": 1, "too_close_to_tell": 1}, "on_each_pair's_order": {"agree": 42, "disagree": 2, "too_close_to_tell": 1}, "mean_difference": 0.024, "mean_absolute_difference_as_percent_of_the_mean_size": 8.7, "mean_absolute_difference_in_changes_between_members_as_percent_of_their_mean_size": 14.8}, "RPBE against r²SCAN": {"on_each_member's_sign": {"agree": 9, "disagree": 0, "too_close_to_tell": 1}, "on_each_pair's_order": {"agree": 42, "disagree": 1, "too_close_to_tell": 2}, "mean_difference": 0.01, "mean_absolute_difference_as_percent_of_the_mean_size": 6.4, "mean_absolute_difference_in_changes_between_members_as_percent_of_their_mean_size": 10.9}}}, {"quantity": "change in the ideal work of separation, in eV for each guest, when the interface is parted into two free faces, with the guest on the face of the other material", "methods_and_checks": [{"for": ["Al in place of W", "P in place of W", "S in place of W", "Cl in place of W", "Ti in place of W", "Ru in place of W"], "about": "r²SCAN relaxations, from a learned potential's search, with the other methods as single points on those structures, scaled to their own lattices. They're at 0 K, with one guest in a small periodic cell. A guest is kept to its named sort of site, in the bulk too, though it may prefer another. In our tests on 6 cases at interfaces, twice the area moved the lowest segregation energy by 0.04 eV on average (8% of the mean size, and at most 0.11 eV), and the change in the work of separation by 0.07 eV on average (8% of the mean size, and at most 0.18 eV). Harder searches on other potentials found a form over 0.05 eV lower, in the bulk or at the interface, in none of 20 random cases, and on the faces in 4 of 20. None of those tests had a compound wire or SiO2. This sort missed its lab check, of the sign of a guest's effect on adhesion. With the guest in the lowest form that counted on either face, r²SCAN (in some cases r²SCAN+rVV10) had the right sign in 12 of 13 cases where it lowers a measured adhesion, and in 6 of 11 where it raises one (3 of 11 before we found values on oxides' faces unsound, and stopped counting them). With the guest kept on the wire's face those were 9 of 13 and 9 of 11. Most of the measurements are loose, and a bare face can be far more reactive than a real one."}, {"for": ["Mn in place of W", "Co in place of W"], "about": "r²SCAN relaxations, from a learned potential's search, with the other methods as single points on those structures, scaled to their own lattices. They're at 0 K, with one guest in a small periodic cell. A guest is kept to its named sort of site, in the bulk too, though it may prefer another. In our tests on 6 cases at interfaces, twice the area moved the lowest segregation energy by 0.04 eV on average (8% of the mean size, and at most 0.11 eV), and the change in the work of separation by 0.07 eV on average (8% of the mean size, and at most 0.18 eV). Harder searches on other potentials found a form over 0.05 eV lower, in the bulk or at the interface, in none of 20 random cases, and on the faces in 4 of 20. None of those tests had a compound wire or SiO2. This sort missed its lab check, of the sign of a guest's effect on adhesion. With the guest in the lowest form that counted on either face, r²SCAN (in some cases r²SCAN+rVV10) had the right sign in 12 of 13 cases where it lowers a measured adhesion, and in 6 of 11 where it raises one (3 of 11 before we found values on oxides' faces unsound, and stopped counting them). With the guest kept on the wire's face those were 9 of 13 and 9 of 11. Most of the measurements are loose, and a bare face can be far more reactive than a real one."}], "members": [{"member": "Al in place of W", "note": "In r²SCAN, PBEsol and RPBE, on the faces, the cell without the guest is magnetic, and the guest can change its moments. ", "r²SCAN": -1.51, "PBEsol": -1.82, "RPBE": -1.69}, {"member": "P in place of W", "note": "In r²SCAN, PBEsol and RPBE, on the faces, the cell without the guest is magnetic, and the guest can change its moments. ", "r²SCAN": -3.37, "PBEsol": -3.48, "RPBE": -3.46}, {"member": "S in place of W", "note": "In r²SCAN, PBEsol and RPBE, on the faces, the cell without the guest is magnetic, and the guest can change its moments. ", "r²SCAN": -2.88, "PBEsol": -3.29, "RPBE": -3.11}, {"member": "Cl in place of W", "note": "In r²SCAN, PBEsol and RPBE, on the faces, the cell without the guest is magnetic, and the guest can change its moments. ", "r²SCAN": -4.32, "PBEsol": -4.31, "RPBE": -4.41}, {"member": "Ti in place of W", "note": "In r²SCAN, PBEsol and RPBE, on the faces, the cell without the guest is magnetic, and the guest can change its moments. ", "r²SCAN": 1.48, "PBEsol": 1.5, "RPBE": 1.22}, {"member": "Mn in place of W", "r²SCAN": 1.1, "PBEsol": 2.12, "RPBE": 1.31}, {"member": "Co in place of W", "r²SCAN": 1.81, "PBEsol": 1.86, "RPBE": 1.5}, {"member": "Ru in place of W", "note": "In r²SCAN, PBEsol and RPBE, on the faces, the cell without the guest is magnetic, and the guest can change its moments. ", "r²SCAN": 2.98, "PBEsol": 2.92, "RPBE": 2.38}], "agreement": {"margin": 0.05, "PBEsol against r²SCAN": {"on_each_member's_sign": {"agree": 8, "disagree": 0}, "on_each_pair's_order": {"agree": 26, "disagree": 2}, "mean_difference": 0.0263, "mean_absolute_difference_as_percent_of_the_mean_size": 10.2, "mean_absolute_difference_in_changes_between_members_as_percent_of_their_mean_size": 13.2}, "RPBE against r²SCAN": {"on_each_member's_sign": {"agree": 8, "disagree": 0}, "on_each_pair's_order": {"agree": 27, "disagree": 1}, "mean_difference": -0.194, "mean_absolute_difference_as_percent_of_the_mean_size": 10.1, "mean_absolute_difference_in_changes_between_members_as_percent_of_their_mean_size": 7.9}}}]}